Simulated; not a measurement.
{"formula": "Sr2Pt3Al8", "space_group": "P4_2/nmc", "property": "relaxed structure and formation energy", "method": {"name": "r²SCAN", "program": "dft", "known_error": "On alloys and other crystals with few anions or none in our tests, it missed measured formation enthalpies by 0.05 eV per atom and volumes by 1.5% on average. Its competing phases and elements may have used any of our builds. Put on one zero, their energies agreed within 0.13 meV per atom in nine of ten, but about one magnetic run in fifty ended in another state."}, "notes": ["A learned potential took the relaxation's first steps, and DFT finished it. No distortion of lower symmetry was looked for, except any that an order of spins or orbitals brings, so the crystal may be unstable against one.", "The values with spin–orbit coupling rest on a further run, with no atom moved. All the others leave it out.", "The hull is built from a list of measured and predicted phases of these elements, in the same method. Most of those were relaxed by a learned potential and then loosely by DFT, which in a few left the potential's cell as it was.", "In our tests the cohesive energies of 22 transition metals missed by 0.4 eV per atom on average, and a compound carries its elements' errors in proportion.", "The states at the Fermi level are averaged over about 0.1 eV.", "A label such as Pt1 counts that element's sites, in the structure's order.", "The formation energy is relative to fcc Sr (ferromagnetic in r²SCAN, unlike the real metal; the moments lower that metal by about 8 meV per Sr atom), fcc Pt and fcc Al.", "Our list of phases has no other structure of this formula, so none was compared."], "structure": {"origin_choice": 2, "cell": {"a": 10.858, "c": 8.247}, "sites": [["Sr", "8g", 0.25, 0.5458, 0.1133], ["Pt", "4d", 0.25, 0.25, 0.4953], ["Pt", "8f", 0.5441, 0.4559, 0.25], ["Al", "8g", 0.25, 0.11, 0.7501], ["Al", "8g", 0.25, 0.626, 0.6342], ["Al", "16h", 0.0419, 0.1212, 0.9656]], "relaxed_in": "r²SCAN", "before_relaxation": {"source": "a calculated one from the Open Quantum Materials Database", "space_group": "P4_2/nmc", "origin_choice": 2, "cell": {"a": 10.902, "c": 8.295}, "sites": [["Sr", "8g", 0.25, 0.546, 0.1143], ["Pt", "4d", 0.25, 0.25, 0.4971], ["Pt", "8f", 0.5446, 0.4554, 0.25], ["Al", "8g", 0.25, 0.1094, 0.7513], ["Al", "8g", 0.25, 0.627, 0.632], ["Al", "16h", 0.0416, 0.1213, 0.9649]]}}, "values": {"formation_energy_eV_per_atom": -0.875, "energy_above_hull_meV_per_atom": 0, "cohesive_energy_eV_per_atom": 4.67, "band_gap_eV": 0.0, "states_at_fermi_level_per_eV_per_atom": 0.24, "unenhanced_sommerfeld_coefficient_mJ_per_K2_per_mol_of_atoms": 0.57, "density_g_per_cm3": 6.67, "volume_Å3_per_atom": 18.7, "magnetic_order": "none", "formation_energy_with_spin_orbit_eV_per_atom": -0.87, "band_gap_with_spin_orbit_eV": 0.0, "states_at_fermi_level_with_spin_orbit_per_eV_per_atom": 0.22, "dimensions_of_bonding": 3, "is_polar": false, "nearest_neighbours_Å": {"Pt–Al": 2.53, "Sr–Al": 3.14}, "neighbours": {"Sr": "11 Al at 3.14 to 3.73 Å, 5 Pt (1 at 3.36, 2 at 3.52 and 2 at 3.74 Å) and 2 Sr at 3.86 Å", "Pt1": "8 Al (2 at 2.53, 2 at 2.59 and 4 at 2.67 Å) and 2 Sr at 3.36 Å", "Pt2": "8 Al at 2.53 to 2.79 Å and 2 Sr at 3.52 Å", "Al1": "4 Pt (1 at 2.53, 1 at 2.59 and 2 at 2.79 Å), 6 Al at 2.73 to 3.04 Å and 3 Sr (1 at 3.44 and 2 at 3.73 Å)", "Al2": "2 Pt at 2.59 Å, 6 Al (3 at 2.69, 2 at 2.70 and 1 at 2.73 Å) and 2 Sr at 3.30 Å", "Al3": "3 Pt (1 at 2.53, 1 at 2.66 and 1 at 2.67 Å), 5 Al at 2.69 to 2.88 Å and 3 Sr (1 at 3.14, 1 at 3.34 and 1 at 3.36 Å)"}, "lowest_mixture_of_other_formulas": [{"formula": "Sr2Pt3Al9", "space_group": "Cmcm", "share_of_atoms": 0.479, "formation_energy_eV_per_atom": -0.806, "structure_is_by_analogy": true}, {"formula": "Sr4Pt9Al24", "space_group": "P-1", "share_of_atoms": 0.316, "formation_energy_eV_per_atom": -0.857, "structure_is_by_analogy": true}, {"formula": "SrPtAl2", "space_group": "Cmcm", "share_of_atoms": 0.205, "formation_energy_eV_per_atom": -0.888, "structure_is_by_analogy": true}], "energy_above_that_mixture_meV_per_atom": -36}, "notes_on_the_results": {"notes": ["The relaxed crystal is itself among the listed phases, one from OQMD.", "No moments survive from a start with parallel spins."]}, "run_times": {"relaxation_and_ground_state": ["The learned potential PET-MAD, first guess at the structure, which DFT may not use (52 atoms): 9 s on 4 vCPUs (AMD EPYC).", "r²SCAN single point, 4 runs (52 atoms): from 19 s (54 k-points, light settings) to 45 s (54 k-points, spin-polarised, light settings) on 16 vCPUs (Intel Xeon), summing to 2.2 min.", "r²SCAN relaxation (52 atoms, 54 k-points, 5 steps): 49 s on 16 vCPUs (Intel Xeon).", "r²SCAN single point with band energies (52 atoms, 54 k-points, bands at 54 k-points): 71 s on 16 vCPUs (Intel Xeon).", "r²SCAN single point with density of states (52 atoms, 36 k-points, 288-point k-mesh for the density of states): 35 s on 16 vCPUs (Intel Xeon).", "r²SCAN+SOC single point with density of states (52 atoms, 36 k-points, 288-point k-mesh for the density of states): 5.1 min on 16 vCPUs (Intel Xeon).", "Together these used 2.6 vCPU-hours."]}}